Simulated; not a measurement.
{"formula": "CaY3Sb4", "space_group": "P2/c", "property": "Bader charges", "method": {"name": "r²SCAN+rVV10, with Bader's analysis of the density", "program": "our DFT code", "known_error": "In our tests on over 100 crystals, our DFT code's and VASP's mean charges of an element differed by 0.01 e in the median, and by about 0.3 e at most, in perchlorates, where our DFT code's match a calculation with all the electrons."}, "notes": ["A Bader charge is not an oxidation state: in a salt it's usually smaller, and in an alloy it also counts how the atoms share the space.", "Our own script averages the atoms' charges, and gives any maximum of the density on a bond between two like atoms of a non-metal or metalloid to those atoms.", "Electrons between the atoms, as in an electride, count as an atom's unless the density has a maximum there.", "The values leave out spin–orbit coupling."], "values": {"mean_charges_e": {"Ca": 1.4, "Y": 1.74, "Sb": -1.65}, "mean_basin_volumes_Å3": {"Ca": 14.6, "Y": 17.0, "Sb": 43.9}}, "structure": {"cell": {"a": 7.642, "b": 8.807, "c": 7.599, "beta": 109.53}, "sites": [["Ca", "2e", 0, 0.1235, 0.25], ["Y", "2e", 0, 0.6264, 0.25], ["Y", "2f", 0.5, 0.3744, 0.25], ["Y", "2f", 0.5, 0.876, 0.25], ["Sb", "4g", 0.2519, 0.3782, 0.503], ["Sb", "4g", 0.2568, 0.1287, 0.9996]], "relaxed_in": "r²SCAN+rVV10", "starting_structure": "a calculated one from the Alexandria database"}, "ground_state": {"method": "r²SCAN+rVV10", "program": "our DFT code", "energy_above_hull_meV_per_atom": 43, "magnetic_order": "none"}, "run_times": {"this_property": ["Our DFT code, r²SCAN+rVV10 single point with Bader charges (16 atoms, 192 k-points): 26 s on 16 vCPUs (AMD EPYC)."]}}